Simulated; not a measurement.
{"formula": "Ti2RhIr", "space_group": "Cmmm", "property": "Mössbauer parameters", "of": {"nucleus": "193Ir"}, "method": {"name": "r²SCAN", "program": "dft", "known_error": "These runs use's own PAW data, which differ from the ground state's."}, "notes": ["Spin–orbit coupling is left out, which can move the gradients at and beside Ir. In our tests it moved some heavy elements' by next to nothing, and Bi's in Bi₂Se₃ by over half."], "values": {"sites": {"Ir": {"isomer_shift_mm_per_s": 1.55, "quadrupole_splitting_mm_per_s": 0.91, "Vzz_1e21_V_per_m2": 5.76, "asymmetry": 0.35, "Vzz_axis": "along b"}}}, "structure": {"cell": {"a": 5.875, "b": 6.861, "c": 2.936}, "sites": [["Ti", "4e", 0.25, 0.25, 0], ["Rh", "2c", 0.5, 0, 0.5], ["Ir", "2d", 0, 0, 0.5]], "relaxed_in": "r²SCAN", "starting_structure": "a calculated one from the Alexandria database"}, "ground_state": {"method": "r²SCAN", "program": "dft", "energy_above_hull_meV_per_atom": 25, "magnetic_order": "none"}, "notes_on_the_results": {"notes": ["The parameters are for atoms at rest. Velocities are for the γ ray of 73 keV. The splitting has the sign of eQVzz, for the ground level's tabulated quadrupole moment Q of +751 mb (Stone, IAEA, INDC(NDS)-0833, 2021).", "By Löwdin's projections in the DFT code, Ir's d orbitals hold 7.99 electrons, and dxy + dx²−y² − (dxz + dyz)/2 − dz² is −0.07, with z along the axis of Vzz. These counts move charge from anions to cations, so they compare only between sites with like neighbours, and to about 0.03 electron. A positive imbalance makes Vzz more positive, but uneven p orbitals, which aren't counted, often outweigh it.", "The isomer shift is against Ir metal, from the density at the nucleus by a straight line that is fitted to the measured shifts of 7 sites. So few sites make the known error itself unsure, and five of them are complex ions, which we calculated in salts of our own choice.", "The remaining notes are on the crystal's structure and ground state.", "The crystal lies 25 meV per atom above another structure of this formula, one built by analogy with a form of Hf₂RhIr, in space group Cmcm."]}, "run_times": {"this_property": ["r²SCAN single point with electric field gradients (4 atoms, 16,758 k-points): 2.4 min on 4 vCPUs (Intel Xeon).", "r²SCAN single point with electric field gradients on a coarser k-mesh as a check (4 atoms, 6,804 k-points): 35 s on 4 vCPUs (Intel Xeon).", "r²SCAN single point (4 atoms, 3,800 k-points): 34 s on 4 vCPUs (Intel Xeon).", "Together these used 14 vCPU-minutes."]}}